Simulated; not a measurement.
{"formula": "Ca3HfZr2N6", "space_group": "C2/m", "property": "large polarons", "method": {"name": "r²SCAN, by Fröhlich's model and Feynman's solution of it, from the band masses, the Born charges and the vibrations at Γ", "program": "dft", "known_error": "In our tests on six simple semiconductors and halides, the electrons' coupling lay within 20% of the value that follows from measurements in five (listed by Devreese, arXiv:cond-mat/0004497) and was half of it in CuCl (whose measured phonon we took from memory), and holes, edges of d or f bands and compounds of Pb, Bi or Po weren't tested."}, "notes": ["Spin–orbit coupling is left out. Where an edge is made of the levels of Hf, other than s levels, it can change that carrier's mass severalfold, and the other values change with the mass.", "Masses are in electron masses, at the polar phonons' energy from each band edge, and α is the Fröhlich coupling. The model leaves out short-range forces, which can trap a carrier whatever its α.", "Here k is in the reciprocal vectors of the cell that is given."], "caution": "Some of these results are doubtful; see the notes after them.", "structure": {"cell": {"a": 14.691, "b": 3.3, "c": 6.767, "beta": 105.31}, "sites": [["Ca", "2a", 0, 0, 0], ["Ca", "4i", 0.3335, 0, 0.6664], ["Hf", "2c", 0, 0, 0.5], ["Zr", "4i", 0.3337, 0, 0.1672], ["N", "4i", 0.1578, 0, 0.6016], ["N", "4i", 0.1744, 0, 0.0638], ["N", "4i", 0.4927, 0, 0.2718]], "relaxed_in": "r²SCAN", "starting_structure": "a calculated one from the Alexandria database"}, "values": {"electron_frohlich_coupling": null, "electron_polaron_binding_meV": null, "electron_polaron_mass_m_e": null, "hole_frohlich_coupling": 1.04, "hole_polaron_binding_meV": 74, "hole_polaron_mass_m_e": 0.63, "mean_longitudinal_polar_phonon_meV": 71}, "ground_state": {"method": "r²SCAN", "program": "dft", "energy_above_hull_meV_per_atom": 1, "magnetic_order": "none"}, "notes_on_the_results": {"notes": ["ε∞ is 8.43 and ε₀ is 71.6, and 1/ε∞ − 1/ε₀, as a mean over directions, is 0.104. The longitudinal polar modes that screen most lie at about 76 meV.", "Electrons, at the zone-boundary point k = (1, 0, 0): the conductivity mass is 0.31, and α uses ⟨√m⟩² = 0.35. Summed over the polar modes, α is 0.87, and with a mean phonon of 71 meV the length √(ħ/2mω) is 12.3 Å. The polaron is bound by 61.8 meV, and its mass is 0.37. With the band's anisotropy, the coupling is taken to add to the polaron's mass as α = 1.02 would in a round band. By direction and band, the masses run from about 0.21 to 1.3 or more, so one mass stands for them only roughly. None of these numbers for the electrons counts as a value, since in r²SCAN another valley at the zone-boundary point k = (0.5, 0.5, 0), or a flat stretch of the band, lies within 0.05 eV of their edge, and the model leaves that out.", "Holes, at Γ: the conductivity mass is 0.51, and α uses ⟨√m⟩² = 0.51, over 2 bands. Summed over the polar modes, α is 1.04, and with a mean phonon of 71 meV the length √(ħ/2mω) is 10.3 Å. The polaron is bound by 74.4 meV, and its mass is 0.63. By direction and band, the masses run from about 0.23 to 1.1 or more, so one mass stands for them only roughly.", "With so narrow a calculated gap, ε∞ and a light band's mass can be far off, and the polarons' values with them.", "The remaining notes are on the crystal's structure and ground state.", "At its size, the gap in r²SCAN is typically 20 to 40% too narrow, by our tests, and can be under half the real one."]}, "run_times": {"this_property": ["r²SCAN DFPT Γ-point phonons, permittivity and Born charges with their ground state (12 atoms, 160 k-points, further k-points of its own for the field's response): 89 s on 16 vCPUs (AMD EPYC).", "r²SCAN single point with band energies, 2 runs (12 atoms, 160 k-points, bands at 105 k-points): 10 s each on 16 vCPUs (AMD EPYC).", "r²SCAN single point with band energies, 2 runs (12 atoms, 160 k-points, bands at 22 k-points): 18 s each on 4 vCPUs (AMD EPYC).", "Together these used 31 vCPU-minutes."]}}